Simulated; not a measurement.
{"formula": "Y3Rh2Al9", "space_group": "Immm", "property": "optical response and colour of a metal", "method": {"name": "r²SCAN", "program": "dft", "known_error": "In our tests on 21 metals, its reflectance near 633 nm missed the measured one by 4 percentage points in the median, but by 19 to 28 in copper, TiN and AuAl₂, and in an earlier test by 38 in VN."}, "notes": ["The spectrum is that of independent particles, without local fields or spin–orbit coupling. The free electrons' damping isn't calculated, but taken as 0.1 eV. The transitions between bands are smeared by 0.1 eV, and their lifetimes, which would smooth peaks and dips, are left out.", "A reflectance is a flat surface's at normal incidence, and the colour is that of its mirror reflection in daylight. They and ε are means over polarisations. The film is free-standing and has that mean ε, and the sunlight is AM1.5G. The sphere is far smaller than the wavelength, and a value for a range is a mean over photon energy.", "The lowest plasmon is taken as the first energy at which ε₁ rises through zero with an ε₂ under 2, or under 5 if that zero is sharp. The strongest peak of energy loss can lie far higher. Over 8 eV ε₁ often grazes zero, so the plasmon can be many eV wide, and another zero could have counted. Its energy hasn't been tested against measurement."], "values": {"unscreened_plasma_energy_of_free_electrons_eV": 2.94, "least_unscreened_plasma_energy_over_polarisations_eV": 2.57, "polarisation_of_plasmon_and_onset": "along a", "lowest_plasmon_eV": 15.35, "interband_onset_eV": null, "reflectance_percent": {"450 nm": 51, "550 nm": 55, "633 nm": 59, "650 nm": 59}, "permittivity_at_633_nm": {"ε1": -1.4, "ε2": 26}, "interband_ε2": {"0.5 eV": 31, "0.75 eV": 34, "1 eV": 34, "1.25 eV": 35, "1.5 eV": 30, "2 eV": 24, "3 eV": 15, "5 eV": 9.4}, "plasmonic_quality_−ε1/ε2_at_633_nm": 0.05, "colour_CIELAB": {"L*": 79, "a*": 2, "b*": 4, "C*": 4}, "sunlight_absorbed_by_an_opaque_piece_percent": 43, "daylight_through_a_10_nm_film_percent": 22, "width_of_hyperbolic_range_eV": 0.0, "absorption_of_a_small_sphere_in_water_um2_per_um3": {"400 to 700 nm": 14, "700 to 1350 nm": 3.9}, "mean_interband_ε2_from_800_to_2500_nm": 33}, "structure": {"cell": {"a": 4.297, "b": 9.633, "c": 12.334}, "sites": [["Y", "2a", 0, 0, 0], ["Y", "4i", 0, 0, 0.2959], ["Rh", "4h", 0, 0.1781, 0.5], ["Al", "2d", 0.5, 0, 0.5], ["Al", "8l", 0, 0.2834, 0.1289], ["Al", "8l", 0, 0.361, 0.3501]], "relaxed_in": "r²SCAN", "starting_structure": "a calculated one from the Alexandria database"}, "ground_state": {"method": "r²SCAN", "program": "dft", "energy_above_hull_meV_per_atom": 68, "magnetic_order": "none"}, "notes_on_the_results": {"notes": ["The free electrons' plasma energy is 2.94 eV (3.4 along a, 2.6 along b and 2.8 along c). The plasmon is given for light polarised along a, where the crystal conducts best. That polarisation's ε₁ first rises through zero at 0.62 eV, but with an ε₂ of 38 that is too damped to count as a plasmon. The lowest zero that is sharp, or has little loss, is the plasmon at 15.35 eV.", "Up to 8 eV, the mean ε₂ of the transitions between bands has a local peak of 36 at 1.2 eV. For light polarised along a, the ε₂ of the transitions between bands is already over 1 at 0.3 eV, the lowest energy that is looked at, so no onset is given. A clear window, in which it stays under 1 just above the plasmon, is looked for only where the plasmon lies under 5 eV.", "At 633 nm, depending on the polarisation, it reflects 59% along a, 60% along b and 57% along c, a contrast of 3 points.", "The absorption of a small sphere of it in water has no strong, clear peak between 0.5 and 5 eV, but rises to 56 μm² per μm³ by 5 eV. The sphere's plasmon needs ε₁ near −3.5 and a small ε₂.", "From 2.19 eV to 2.88 eV, ε₁ is negative for one polarisation and positive for another, and that is the widest of several such stretches. But to count as hyperbolic it has to be larger in size than ε₂ in both, and no such range is 0.05 eV wide. Within that stretch it comes nearest at 2.43 eV, where ε is −0.11 + 17i along a, −2.7 + 19i along b and 2.6 + 18i along c."]}, "run_times": {"this_property": ["r²SCAN single point with independent-particle optics (14 atoms, 288 k-points, 144-point k-mesh for the optics, 148 bands, k·p interpolation between the k-points): 2.0 min on 4 vCPUs (AMD EPYC)."]}}